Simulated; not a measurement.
{"formula": "CdCo2F6", "space_group": "P-31m", "property": "altermagnetism and spin splitting", "method": {"name": "r²SCAN+U (U = 2.3 eV on Co)", "program": "dft", "known_error": "Its classing of a given order agreed with a second analysis for all 137 antiferromagnets in our tests, so it is as sure as the calculated order and structure."}, "notes": ["These values belong to the calculated collinear order, which may well not be the real one, and another order would have others.", "The remaining notes are on the crystal's structure and ground state.", "In our tests on five chlorides and bromides, the gap in r²SCAN with a U was up to 1.5 eV too narrow. We have tested no fluoride, whose gap may be several eV too narrow.", "r²SCAN+U can choose the wrong magnetic order, or give one to a crystal that really has none."], "caution": "The crystal's structure or ground state is in some doubt; see the notes after the results.", "values": {"is_altermagnet": false, "largest_spin_moment_within_a_sphere_μB": 2.65}, "structure": {"cell": {"a": 5.327, "c": 4.681}, "sites": [["Cd", "1a", 0, 0, 0], ["Co", "2d", "1/3", "2/3", 0.5], ["F", "6k", 0.3471, 0, 0.2719]], "relaxed_in": "r²SCAN+U (U = 2.3 eV on Co)", "starting_structure": "a calculated one from the Alexandria database"}, "ground_state": {"method": "r²SCAN+U", "program": "dft", "energy_above_hull_meV_per_atom": 25, "magnetic_order": "antiferromagnetic", "kind_of_order_is_decided_in_this_method": false}, "notes_on_the_results": {"notes": ["In the calculated order, spins are parallel out to 3.08 Å, and opposed in all of the Co–Co pairs at 4.68 Å and in none at 5.33 Å. The real crystal's pattern can be another.", "It isn't an altermagnet, since a translation takes one spin's atoms to the other's, which makes the two spins' bands the same at every k-point. None of the orders that were searched is one.", "The remaining notes are on the crystal's structure and ground state.", "The magnetic order is undecided, since the lowest states are too close to rank with confidence.", "The gap depends on the order: in r²SCAN+U and on the same k-points, another state, with a net moment of 6.0 μB per formula unit, has a gap that is 0.12 eV narrower."]}}